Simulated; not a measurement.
{"property": "binding energies and charge levels of a defect pair", "host": "zinc-blende InP", "formula": "InP", "space_group": "F-43m", "defect": "C on a site of P next to O on a site of P", "symbol": "C_P–O_P", "method": "The defects' values and the gaps are calculated by DFT, and not measured. The main ones are the hybrid HSE06's, with r²SCAN's beside them where those were obtained. The program is the DFT code, a plane-wave PAW code, at 420 eV, with one mean-value k-point in each supercell. In every functional the cell is held at r²SCAN's lattice, and the host's sites and the distances between them are r²SCAN's. At each charge r²SCAN relaxed many starts in the small cell (sites, bonds made or broken, spins and random moves), and the best of those in the main cell. HSE06 then relaxed the best few at the charges that might be stable, with further starts where a carrier might settle on one atom. In the main cell the lowest states' energies add r²SCAN's change from that k-point to a 2×2×2 mesh. Charged cells have Kumagai and Oba's correction (Phys. Rev. B 89, 195205), by our own code, with the static permittivity. Band edges are the perfect crystal's in the same functional, a hybrid's from a coarse mesh plus r²SCAN's change to a fine one, and they aren't shifted to the measured gap. As a check of the size, r²SCAN's lowest structures were relaxed again in the large cell. There is no spin–orbit coupling, dispersion term or vibrational energy. Each run's spin is collinear and fixed. Open shells with no net spin were tried only on dangling bonds in a covalent crystal, or where some moments had turned over by themselves. Holes on separate anions were mostly tried only with parallel spins, so their net spin is undecided.", "known_error": "Against 60 measured levels of pairs, most of them in Si and none a deep one in an oxide, this method's HSE06 missed by 0.09 eV on average and by at most 0.42, so close levels or spins may be in the wrong order, and 14 of the 60 came out metastable or at or beyond a band's edge. Against 18 measured binding energies HSE06 missed by 0.21 eV on average and by at most 0.74, nearly always binding too strongly. Other functionals' values weren't checked against measurements. Levels in wide-gap oxides and nitrides are probably less sure, since they move with the share of exact exchange. The large cell moved about 95% of r²SCAN's levels and bindings by 0.09 eV or less, though it tends to move a layered host's further. Searching 61 defects again, with three times the random moves, found a lower state in HSE06 for 5 of them, by 0.2 to 0.5 eV, and at 7 of 183 stable charges.", "definitions": "The two parts are nearest neighbours of their kinds of site, and an interstitial lies beside its partner or on an atom beside it. A binding energy is the separate parts' energy less the pair's, so it's positive where they attract. At a fixed charge the parts share it in the cheapest way that their counted states allow, which may leave a hole (h⁺) or an electron (e⁻) to the crystal. At a given Fermi level each has its own stable charge, and electrons come and go at that level. A neutral defect is the lowest of its neutral state and its charged ones with their carriers given to the crystal, at the band's edge or self-trapped. Each charge has the lowest sites, shape and spin that were found for it, so a level may join states on unlike sites. Levels are thermodynamic. Stable charges, structures and unlabelled values are HSE06's. A level at or just beyond an edge is of a localised state, and may lie inside the real gap, above all where HSE06's is too narrow. Another functional's values are for the same charges, from its own valence band, and may lie outside its own gap. They're left out where no such state was obtained in it, or its lowest isn't counted. A state isn't counted if a carrier has over 30% of its weight spread on the far half of the atoms, so shallow, hydrogen-like levels are missing, and such a donor or acceptor shows as charged across the gap. Nor is one in which the host breaks down at an extreme charge, by joining its anions with more holes than the parts bring or by further atoms leaving their sites, though most that have a milder charge's shape do count, as do most pairs with v_O at +2. Such states weren't searched in full. A state's energy is its cell's less the perfect cell's, with its electrons exchanged at the valence band's top and no reservoir for its atoms. Its nearest atoms are in Å from its middle. An atom's moment is the spin in its share of the cell, which can be a neighbour's dangling bond's. A small v is a vacancy.", "notes_with_values_in_HSE06_unless_they_name_another_method": [], "band_gap_eV": {"HSE06": 1.35, "r2SCAN": 1.03}, "binding_energies": {"at_fixed_charge": [{"reaction": "C_P(-1) + O_P(+1) → C_P–O_P(0)", "binding_eV": {"HSE06": 0.49, "r2SCAN": 0.38, "r2SCAN_in_the_large_cell": 0.38}}], "by_fermi_level_in_HSE06": [{"fermi_level": "the valence band's top", "reaction": "C_P(-1) + O_P(+1) → C_P–O_P(0)", "binding_eV": {"HSE06": 0.49}}, {"fermi_level": "mid-gap", "reaction": "C_P(-1) + O_P(+1) → C_P–O_P(0)", "binding_eV": {"HSE06": 0.49}}, {"fermi_level": "the conduction band's bottom", "reaction": "C_P(-1) + O_P(0) → C_P–O_P(0) + e⁻", "binding_eV": {"HSE06": 0.28}}], "between_neutral_defects_in_HSE06": {"binding_eV": {"HSE06": 1.64}, "with_their_carriers_in_the_crystal": ["C_P(-1)"]}, "further_apart_in_r2SCAN": {"charge": 0, "about": "Some pairings beyond nearest neighbours, on the nearest pair's kinds of site, each relaxed once at its spin, with no search. A negative energy means that it's bound more strongly.", "pairings": [{"sites_apart_Å": 5.91, "energy_above_the_nearest_pair_eV": {"r2SCAN": 0.19}}]}}, "stable_charges_in_HSE06": [0], "charge_transition_levels": [], "parts_alone": {"C_P": {"stable_charges_in_HSE06": [-1], "charge_transition_levels": []}, "O_P": {"stable_charges_in_HSE06": [1, 0], "charge_transition_levels": [{"transition": "(+1/0)", "above_valence_band_eV": {"HSE06": 1.14, "r2SCAN": 0.87, "r2SCAN_in_the_large_cell": 0.86}, "below_conduction_band_in_HSE06_eV": 0.21}], "levels_at_or_just_beyond_an_edge_in_HSE06": [{"transition": "(0/-1)", "above_valence_band_eV": {"HSE06": 1.43, "r2SCAN": 1.14, "r2SCAN_in_the_large_cell": 1.12}, "below_conduction_band_in_HSE06_eV": -0.08}]}}, "states": [{"method": "HSE06, with r²SCAN's change to the finer mesh in its energy", "charge": 2, "stable_for_fermi_levels_eV": null, "net_spin_μB": 0, "structure": "One C lies 0.72 Å from a 4-fold site of P, with 1 O at 1.21 Å and 2 In at 2.33 to 2.40 Å. One O lies 0.72 Å from a 4-fold site of P, with 1 C at 1.21 Å and 2 In at 2.41 to 3.05 Å. A 4-fold site of P is empty, 3.59 Å from the C and 4.48 Å from the O. Those two atoms are 1.21 Å apart. Of the host's other atoms, these have drawn together: In–In from 4.18 to 3.22 Å.", "energy_eV": {"HSE06": 699.577}, "of_which_Kumagai_Oba_correction_eV": 0.249}, {"method": "HSE06, with r²SCAN's change to the finer mesh in its energy", "charge": 1, "stable_for_fermi_levels_eV": null, "net_spin_μB": 1, "structure": "One C lies 0.76 Å from a 4-fold site of P, with 1 O at 1.21 Å and 2 In at 2.33 to 2.42 Å. One O lies 0.75 Å from a 4-fold site of P, with 1 C at 1.21 Å and 2 In at 2.40 to 3.07 Å. A 4-fold site of P is empty, 3.56 Å from the C and 4.45 Å from the O. Those two atoms are 1.21 Å apart. Of the host's other atoms, these have drawn together: In–In from 4.18 to 3.12 Å and In–In from 4.18 to 3.41 Å. Its largest moments, in μB, are 0.33 on In and 0.10 on In.", "energy_eV": {"HSE06": 700.562}, "of_which_Kumagai_Oba_correction_eV": 0.042}, {"method": "HSE06, with r²SCAN's change to the finer mesh in its energy", "charge": 0, "stable_for_fermi_levels_eV": [0.0, 1.35], "net_spin_μB": 0, "structure": "One C lies on a 4-fold site of P, with 4 In at 2.16 to 2.25 Å. One O lies 0.48 Å from a 4-fold site of P, with 3 In at 2.19 to 2.20 Å. Those two atoms are 4.65 Å apart. Of the host's other atoms, these have drawn together: In–In from 4.18 to 3.40 Å.", "energy_eV": {"HSE06": 698.94}, "of_which_Kumagai_Oba_correction_eV": 0, "nearest_atoms": ["C 1.64 1.64 -0.14", "O -1.64 -1.64 0.14", "In 0.55 0.55 -1.65", "In -2.75 -2.75 -1.38", "In -0.10 -2.74 1.26", "In -2.74 -0.10 1.26", "In 0.31 2.89 1.13", "In 2.89 0.31 1.13", "In 2.95 2.95 -1.43"], "next_state_found": {"method": "HSE06, with r²SCAN's change to the finer mesh in its energy", "higher_by_eV": {"HSE06": 0.26}, "net_spin_μB": 0, "structure": "One C lies on a 4-fold site of P, with 4 In at 2.22 to 2.23 Å. One O lies 0.52 Å from a 4-fold site of P, with 3 In at 2.18 to 2.28 Å. Those two atoms are 3.72 Å apart."}}, {"method": "HSE06, with r²SCAN's change to the finer mesh in its energy", "charge": -1, "stable_for_fermi_levels_eV": null, "net_spin_μB": 1, "structure": "One O lies 0.35 Å from a 4-fold site of P, with 3 In at 2.19 to 2.20 Å. One C lies on a 4-fold site of P, with 4 In at 2.21 to 2.23 Å. Those two atoms are 4.49 Å apart. Its largest moments, in μB, are 0.16 on In.", "energy_eV": {"HSE06": 700.6}, "of_which_Kumagai_Oba_correction_eV": 0.126}, {"method": "HSE06, with r²SCAN's change to the finer mesh in its energy", "charge": -2, "stable_for_fermi_levels_eV": null, "net_spin_μB": 0, "structure": "One C lies on a 4-fold site of P, with 4 In at 2.20 to 2.22 Å. One O lies 0.90 Å from a 4-fold site of P, with 3 In at 2.11 to 2.24 Å. Those two atoms are 3.46 Å apart. Of the host's other atoms, these have drawn together: In–In from 4.18 to 3.08 Å.", "energy_eV": {"HSE06": 702.098}, "of_which_Kumagai_Oba_correction_eV": 0.425}], "search": {"charges_tried": [-2, -1, 0, 1, 2], "r2SCAN_relaxations_in_the_small_cell": 243, "r2SCAN_relaxations_in_the_main_cell": 37, "HSE06_relaxations": 12}, "host_crystal": {"lattice": "relaxed in r²SCAN", "primitive_cell_Å": ["2.9536 -2.9536 0.0000", "-2.9536 0.0000 -2.9536", "2.9536 2.9536 0.0000"], "atoms_Å": ["In 0.0000 0.0000 0.0000", "P 1.4768 -1.4768 -1.4768"], "static_permittivity_in_r2SCAN_xx_yy_zz": [12.7, 12.7, 12.7], "supercells": {"small": {"atoms": 64, "nearest_image_Å": 11.8}, "main": {"atoms": 216, "nearest_image_Å": 17.7, "matrix": [[-3, -6, -3], [-3, 0, 3], [-3, 0, -3]], "k_point": [0.23, -0.23, -0.25]}, "large": {"atoms": 512, "nearest_image_Å": 23.6}}}, "run_times": ["search of many r²SCAN relaxations, four at a time, in the small cell, 9 runs (64 atoms): 1,049 to 1,847 s each on 16 vCPUs (AMD EPYC).", "r²SCAN relaxation, in the main cell, 39 runs: 4 to 13 s each on one H100.", "HSE06 band edges, in the primitive cell (2 atoms): 10 s on 32 vCPUs (AMD EPYC).", "r²SCAN band edges, in the primitive cell, 2 runs (2 atoms): 5 to 24 s each on 32 vCPUs (AMD EPYC).", "HSE06 relaxation, in the main cell, 13 runs: 12 to 48 s each on one H100.", "r²SCAN single point, in the main cell on 2×2×2 k-points, 22 runs: 8 to 15 s each on one H100.", "r²SCAN single point, in the main cell, 9 runs: 4 to 7 s each on one H100.", "r²SCAN relaxation, in the large cell, 2 runs: 12 to 16 s each on one H100."]}